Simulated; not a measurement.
{"formula": "Ag3AuIn3O8", "space_group": "P-1", "property": "effective masses", "method": {"name": "r²SCAN without spin–orbit coupling or phonons, as the bare bands' conductivity masses, averaged over each edge's carriers at 300 K", "program": "The DFT code and BoltzTraP2 26.3.1"}, "notes": ["A carrier's mass is the harmonic mean over directions.", "The distance to the next band is the least at one k-point, among the states within 0.1 eV of the edge.", "Spin–orbit coupling on its heavy atoms can change the masses markedly.", "The moments are held in their order, which a real crystal may have lost at 300 K. Another order, even of nearly the same energy, can halve or double a heavy mass.", "The remaining notes are on the crystal's structure and ground state.", "The gap of an oxide of Zn, Cd, In or tetravalent Sn in r²SCAN is often half the real one.", "r²SCAN can choose the wrong magnetic order, or give one to a crystal that really has none."], "caution": "Some of these results are doubtful; see the notes after them.", "structure": {"cell": {"a": 6.477, "b": 6.549, "c": 7.147, "alpha": 64.81, "beta": 67.85, "gamma": 60.78}, "sites": [["Ag", "1a", 0, 0, 0], ["Ag", "1c", 0, 0.5, 0], ["Ag", "1d", 0.5, 0, 0], ["Au", "1g", 0, 0.5, 0.5], ["In", "1b", 0, 0, 0.5], ["In", "1f", 0.5, 0, 0.5], ["In", "1h", 0.5, 0.5, 0.5], ["O", "2i", 0.1099, 0.6033, 0.6677], ["O", "2i", 0.1308, 0.0818, 0.681], ["O", "2i", 0.3518, 0.3939, 0.3475], ["O", "2i", 0.3733, 0.89, 0.3285]], "relaxed_in": "r²SCAN", "starting_structure": "a calculated one from the Alexandria database"}, "values": {"electron_mass_mₑ": 3.1, "electron_masses_by_direction_mₑ": {"at 8° from [1−10]": 1.2, "at 13° from [11−1]": 7.9, "at 3° from c": 38}, "electron_density_of_states_mass_mₑ": 4.7, "effective_density_of_conduction_states_at_300_K_per_cm3": 2.6e+20, "distance_to_the_next_conduction_band_of_its_spin_eV": 0.71, "hole_mass_mₑ": 1.1, "hole_masses_by_direction_mₑ": {"at 5° from a": 0.59, "at 18° from c": 1.1, "at 5° from the normal to the ac plane": 4.7}, "hole_density_of_states_mass_mₑ": 1.3, "effective_density_of_valence_states_at_300_K_per_cm3": 3.8e+19, "distance_to_the_next_valence_band_of_its_spin_eV": 0.11}, "ground_state": {"method": "r²SCAN", "program": "dft", "energy_above_hull_meV_per_atom": 113, "magnetic_order": "antiferromagnetic"}, "notes_on_the_results": {"notes": ["The gap of these bands, 0.41 eV, is well under HSE06's, 1.26, so their edges may be other states than the real ones, or have other shapes.", "The magnetic cell is twice as large as the crystal's primitive cell. That folds the bands, so the next band can be the same one, brought from another wavevector.", "The remaining notes are on the crystal's structure and ground state.", "The crystal's relaxation began in space group C2/m with 15 atoms in the primitive cell, and didn't keep that symmetry."], "on_the_method": {"known_error": "We have no test on magnets or on bands as narrow as its electrons', whose masses depend strongly on the functional, and whose real carriers often hop as small polarons."}}, "run_times": {"this_property": ["r²SCAN single point with band energies, 8 runs (30 atoms, 200 k-points, spin-polarised): from 1.9 min (bands at 61 k-points) to 3.8 min (bands at 262 k-points) on 16 vCPUs (AMD EPYC), summing to 21 min.", "BoltzTraP2, band interpolation and Boltzmann transport (30 atoms, 10 bands, 590 irreducible k-points): 11 s on 4 vCPUs (AMD EPYC).", "Together these used 5.7 vCPU-hours."]}}